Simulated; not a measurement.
{"formula": "RbNp2Br7", "space_group": "Cmmm", "property": "effective masses", "method": {"name": "r²SCAN+rVV10 without spin–orbit coupling or phonons, as the bare bands' conductivity masses, averaged over each edge's carriers at 300 K", "program": "The DFT code and BoltzTraP2 26.3.1"}, "notes": ["A carrier's mass is the harmonic mean over directions.", "The distance to the next band is the least at one k-point, among the states within 0.1 eV of the edge.", "A density-of-states mass is that of one band with both spins which would hold as many carriers.", "The moments are held in their order, which a real crystal may have lost at 300 K. Another order, even of nearly the same energy, can halve or double a heavy mass.", "Values are capped at 50 mₑ. A heavier mass is only rough, and the interpolation's noise can make it far too light.", "In reality an actinide's 5f bands are much changed by spin–orbit coupling and by correlation, which are left out, so the figures for any edge that is made of them are only a rough guide.", "Coordinates of k are in the reciprocal axes of the conventional cell.", "The remaining notes are on the crystal's structure and ground state.", "A partly filled 5f shell has several states in r²SCAN, and a calculation can end in one that is up to 0.1 eV per atom above the lowest, with another gap and another ranking of the magnetic orders. An order of the 5f electrons can distort a crystal far more here than it really does: in our tests it strained a cubic one by 3.5%.", "The ground state's moments on neptunium are the spins alone, without the orbital moments that spin–orbit coupling brings. The real moments on neptunium, and their order, may be quite different, or they may vanish.", "r²SCAN puts the filled 5f levels of neptunium too high and the empty ones too low, so the real gap may be much wider than r²SCAN's, as it was by 1.5 to 2 eV in our tests of three dioxides.", "r²SCAN+rVV10 can choose the wrong magnetic order, or give one to a crystal that really has none."], "caution": "Some of these results are doubtful; see the notes after them.", "values": {"electron_mass_mₑ": 10, "electron_masses_by_direction_mₑ": {"along a": 4.4, "along b": 20, "along c": "over 50"}, "electron_density_of_states_mass_mₑ": 7.0, "effective_density_of_conduction_states_at_300_K_per_cm3": 4.6e+20, "conduction_bottom_at": "Γ", "distance_to_the_next_conduction_band_of_its_spin_eV": 0.0, "distance_to_the_conduction_bottom_of_the_other_spin_eV": 0.79, "hole_mass_mₑ": 4.8, "hole_masses_by_direction_mₑ": {"along c": 2.6, "along a": 4.9, "along b": 35}, "hole_density_of_states_mass_mₑ": 3.1, "effective_density_of_valence_states_at_300_K_per_cm3": 1.4e+20, "valence_top_at": "zone-boundary point k = (0, 1, 0)", "distance_to_the_next_valence_band_of_its_spin_eV": 0.01, "distance_to_the_valence_top_of_the_other_spin_eV": 1.55}, "structure": {"cell": {"a": 9.101, "b": 14.059, "c": 11.306}, "sites": [["Rb", "2a", 0, 0, 0], ["Rb", "2d", 0, 0, 0.5], ["Np", "8n", 0, 0.3042, 0.2503], ["Br", "4i", 0, 0.3417, 0], ["Br", "4j", 0, 0.252, 0.5], ["Br", "4l", 0, 0.5, 0.3416], ["Br", "16r", 0.1892, 0.1318, 0.2268]], "relaxed_in": "r²SCAN+rVV10", "starting_structure": "a calculated one from the Alexandria database"}, "ground_state": {"method": "r²SCAN+rVV10", "program": "dft", "energy_above_hull_meV_per_atom": 70, "magnetic_order": "ferromagnetic", "kind_of_order_is_decided_in_this_method": false}, "notes_on_the_results": {"notes": ["Electrons, whose edge lies at Γ: 4.37 mₑ along a, 20.5 along b and 120 along c, with a harmonic mean of 10.5. Their density-of-states mass, that of one band with both spins which would hold as many carriers as all their valleys do, is 6.99 mₑ. At the edge's own wavevector, the next band of its spin lies 0.03 eV higher. Among the states within 0.1 eV of the edge, that vertical distance falls to zero. The other spin's edge lies about 0.79 eV higher.", "HSE06 puts the conduction bottom near k = (0, 0.5, 0), so the electrons' masses may differ from these.", "HSE06 puts the valence top at Γ, so the holes' masses may differ from these.", "The gap of these bands, 1.68 eV, is well under HSE06's, 3.41, so their edges may be other states than the real ones, or have other shapes.", "The remaining notes are on the crystal's structure and ground state.", "The crystal's relaxation began in space group Cmmm with 10 atoms in the primitive cell, and didn't keep that symmetry.", "The magnetic order is undecided, since the lowest states are too close to rank with confidence.", "The gap depends on the order: in r²SCAN+rVV10 and on the same k-points, another state, with opposed spins and no net moment, has a gap that is 0.08 eV wider."], "on_the_method": {"known_error": "We have no test on magnets or on bands as narrow as its electrons' and holes', whose masses depend strongly on the functional, and whose real carriers often hop as small polarons."}}, "run_times": {"this_property": ["r²SCAN+rVV10 single point with band energies, 7 runs (20 atoms, 60 k-points, spin-polarised): from 9.7 min (bands at 4 k-points) to 20 min (bands at 160 k-points) on 16 vCPUs (Intel Xeon), summing to 91 min.", "BoltzTraP2, band interpolation and Boltzmann transport (20 atoms, 28 bands, 144 irreducible k-points): 5 s on 4 vCPUs (Intel Xeon).", "Together these used 24 vCPU-hours."]}}